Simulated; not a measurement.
{"material": "P4/mbm YB₄(100) on Pnma ZrGe(001)", "family": "joints between two conductors", "design": {"substrate": "ZrGe", "film": "YB4", "fit": 1}, "method": "One abrupt interface between two stoichiometric slabs in vacuum, at 0 K, with the film strained to the substrate. Indices are on the axes of each space group's standard setting. Each crystal was relaxed beforehand in r²SCAN+rVV10 in VASP. The learned potential PET-MAD ranked its faces and endings, and with D3 chose the arrangement, and but for magnetic metals and some other magnets set the film's thinning and inner displacements and each slab's far face, which DFT holds as they are. r²SCAN+rVV10 in our DFT code (PAW, 480 eV, dipole correction) relaxed up to 6 Å on each side of the interface, and the same atoms of each slab alone, for up to three pairs of endings. The values are those of the pair with the highest work of separation less the cost of its two cuts, which is the potential's less what the bare slabs gain in DFT.", "check_against_measurements": {"summary": "The works were compared with published values for 30 pairs. The 6 pairs of solid elements, whose values rest on estimated surface energies, were 0.27 J/m² off (root mean square), but the 24 of a metal on a carbide, nitride or boride, mostly measured as liquid drops and then raised by 28% (the median by which the solid metals' calculated surface energies exceed their liquids' measured surface tensions), were 1.3 J/m² too high on average, and their differences hardly beat predicting none (1.15 against 1.26 J/m²). The work functions of 41 faces, nearly all of elements, were 0.31 eV off, and 0.11 eV too low on average. Works between other compounds, and the distance, are unchecked. About a fifth of the library was added after this comparison: most of its magnets, ordered alloys and semimetals, every crystal of over 24 atoms, and those with Pr, Nd or a noble gas.", "properties": {"work of separation": {"bar": "missed, with an error in a change of 1.18 J/m², against a bar of 0.45 and 1.44 for predicting no change", "least_change_taken_as_resolved": "1.45 J/m²"}, "contact potential": {"bar": "missed, with an error in a change of 0.41 eV, against a bar of 0.30 and 0.82 for predicting no change", "least_change_taken_as_resolved": "0.45 eV"}}}, "warnings": ["Nothing tests how far the two crystals would react in time, or whether this interface could be grown. Other faces, endings or oxygen contents can give very different values."], "substrate": {"formula": "ZrGe", "space_group": "Pnma", "lattice_lengths_A": [7.081, 3.903, 5.399], "face": "(001)", "cells_in_the_ending": 1, "outer_planes_before_relaxing": "ZrGe, ZrGe at 1.2 Å, ZrGe at 2.8 Å", "on_the_relaxed_bare_face": "each element's outermost atom lies at a depth of 0.0 Å for Ge and 0.1 Å for Zr", "bare_work_function_eV": 3.88}, "film": {"formula": "YB4", "space_group": "P4/mbm", "lattice_lengths_A": [7.096, 7.096, 4.013], "face": "(100)", "cells_in_the_ending": 1, "outer_planes_before_relaxing": "YB, B at 0.7 Å, B₃ at 1.2 Å, B at 1.6 Å", "on_the_relaxed_bare_face": "each element's outermost atom lies at a depth of 0.0 Å for B and 0.0 Å for Y", "note": "The lattice lengths are the unstrained crystal's, and the bare levels the strained film's.", "bare_work_function_eV": 3.87}, "fit": "1 cell of YB₄(100) on 1 of ZrGe(001), with [001] along [010], in 27.6 Å² and 60 atoms; the film is strained by −0.2% and −2.8% in the plane and +0.4% along its normal", "values": {"work_of_separation_J_per_m2": 2.98, "shortest_distance_across_A": 2.36, "contact_potential_eV": -0.01}, "standard_errors": {}, "definitions": {"work_of_separation_J_per_m2": "The energy to part the interface into two relaxed slabs, with the film still strained.", "shortest_distance_across_A": "The shortest distance between an atom of the substrate and one of the film.", "contact_potential_eV": "The film's work function less the substrate's, on the bare faces that join."}, "search": ["the learned potential PET-MAD, with D3's dispersion, relaxed 32 placings, and has a work of separation of 3.08 J/m² for this one", "ZrGe ends, before relaxing and in one cell of its face, in ZrGe, ZrGe at 1.2 Å, ZrGe at 2.8 Å", "YB₄ ends, before relaxing and in one cell of its face, in YB, B at 0.7 Å, B₃ at 1.2 Å, B at 1.6 Å"], "other_endings": [], "bonding": "shortest distance across 2.36 Å (B–Zr, the film's atom first); contacts within 1.17 times their covalent radii and 0.7 Å of both atoms' shortest: B–Zr 14.5 per nm² at 2.36–2.87 Å, Y–Ge 7.2 per nm² at 2.89–3.13 Å, Y–Zr 7.2 per nm² at 3.54 Å", "structure": {"cell_A": [[3.903, 0.0, 0.0], [0.0, 7.081, 0.0], [0.0, 0.0, 40.32]], "symbols": "Zr Ge Ge Zr Zr Ge Ge Zr Zr Ge Ge Zr Zr Ge Ge Zr Zr Ge Ge Zr Y B B B B B B B B Y Y B B B B B B B B Y Y B B B B B B B B Y Y B B B B B B B B Y", "substrate_atoms": 20, "positions_from_the_learned_potential_A": [[0.98, 2.12, 6.9], [2.93, 0.28, 6.82], [2.93, 3.96, 7.42], [0.98, 5.83, 8.0], [2.93, 1.3, 9.44], [0.98, 3.26, 9.48], [0.98, 6.76, 10.59], [2.93, 4.81, 10.69], [0.98, 2.29, 12.1], [2.93, 0.34, 12.22], [2.93, 3.88, 13.27], [0.98, 5.83, 13.39], [2.92, 1.26, 14.81], [0.97, 3.19, 14.97], [0.97, 6.77, 15.97], [2.92, 4.83, 16.04], [0.97, 2.33, 17.6], [2.93, 0.33, 17.64], [2.92, 3.87, 18.61], [0.97, 5.77, 18.83], [2.92, 4.96, 33.5], [0.97, 6.76, 33.5], [0.96, 2.99, 32.72], [0.96, 1.31, 32.67], [3.71, 0.09, 32.31], [2.12, 0.09, 32.31], [0.96, 5.92, 31.92], [0.96, 4.24, 31.62], [0.96, 0.34, 31.01], [2.92, 2.28, 31.0], [2.92, 5.9, 30.01], [0.97, 3.9, 29.93], [0.97, 0.73, 29.34], [0.97, 2.39, 28.97], [2.13, 3.63, 28.69], [3.71, 3.63, 28.69], [0.97, 4.88, 28.42], [0.97, 6.56, 28.07], [0.97, 3.38, 27.44], [2.92, 1.39, 27.39], [2.92, 4.93, 26.44], [0.97, 6.92, 26.39], [0.97, 3.01, 25.76], [0.97, 1.34, 25.42], [3.71, 0.1, 25.14], [2.13, 0.1, 25.14], [0.97, 5.94, 24.86], [0.97, 4.26, 24.49], [0.97, 0.38, 23.91], [2.92, 2.35, 23.82], [2.92, 5.84, 22.85], [0.97, 3.89, 22.81], [0.96, 0.7, 22.22], [0.97, 2.38, 21.83], [2.13, 3.62, 21.58], [3.71, 3.62, 21.57], [0.97, 4.86, 21.25], [0.97, 6.57, 21.05], [0.96, 3.4, 20.24], [2.92, 1.32, 20.37]], "relaxed_positions_A": [[0.98, 2.12, 6.9], [2.93, 0.28, 6.82], [2.93, 3.96, 7.42], [0.98, 5.83, 8.0], [2.93, 1.3, 9.44], [0.98, 3.26, 9.48], [0.98, 6.76, 10.59], [2.93, 4.81, 10.69], [0.98, 2.29, 12.1], [2.93, 0.34, 12.22], [2.93, 3.88, 13.27], [0.98, 5.83, 13.39], [2.93, 1.24, 14.8], [0.97, 3.16, 14.99], [0.97, 6.76, 15.99], [2.92, 4.8, 16.02], [0.97, 2.34, 17.6], [2.92, 0.32, 17.68], [2.92, 3.9, 18.58], [0.97, 5.78, 18.87], [2.92, 4.96, 33.52], [0.97, 6.77, 33.52], [0.96, 3.0, 32.75], [0.96, 1.32, 32.69], [3.71, 0.09, 32.33], [2.12, 0.1, 32.33], [0.96, 5.93, 31.94], [0.96, 4.25, 31.65], [0.96, 0.34, 31.04], [2.92, 2.29, 31.02], [2.92, 5.9, 30.03], [0.97, 3.91, 29.95], [0.97, 0.73, 29.36], [0.97, 2.4, 28.99], [2.13, 3.64, 28.72], [3.71, 3.64, 28.72], [0.97, 4.89, 28.44], [0.97, 6.56, 28.1], [0.97, 3.38, 27.47], [2.92, 1.4, 27.42], [2.92, 4.94, 26.47], [0.97, 6.92, 26.42], [0.97, 3.02, 25.79], [0.97, 1.35, 25.44], [3.71, 0.1, 25.17], [2.13, 0.1, 25.17], [0.97, 5.93, 24.9], [0.97, 4.25, 24.54], [0.97, 0.41, 23.93], [2.92, 2.33, 23.87], [2.92, 5.86, 22.86], [0.97, 3.9, 22.84], [0.97, 0.72, 22.26], [0.97, 2.39, 21.84], [2.13, 3.63, 21.6], [3.71, 3.63, 21.6], [0.97, 4.88, 21.3], [0.97, 6.57, 21.1], [0.97, 3.36, 20.28], [2.92, 1.34, 20.38]], "largest_force_eV_per_A": 0.022}, "run_times": ["structure search with the learned potential PET-MAD and D3 (60 atoms): 181 s on 16 vCPUs (AMD EPYC).", "r²SCAN+rVV10 relaxation of a slab in our DFT code, 3 runs (20 to 60 atoms): 36 to 68 s each on 16 vCPUs (AMD EPYC).", "r²SCAN+rVV10 single point of a slab in our DFT code, 3 runs (20 to 60 atoms): 25 to 71 s each on 16 vCPUs (AMD EPYC, Intel Xeon)."]}